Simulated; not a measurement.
{"formula": "CaYGaO4", "space_group": "Pnma", "property": "spin–orbit splittings at the band edges", "method": {"name": "r²SCAN with spin–orbit coupling", "program": "dft", "known_error": "In our tests on 11 semiconductors with no atom heavier than tellurium, r²SCAN's split-off energies were typically 5% under the measured ones (in Carrier and Wei, arXiv:cond-mat/0403409), while its gaps are usually too narrow, and its spin splittings have had only one test against measurement (Sakano et al., arXiv:1205.3005)."}, "notes": ["The bands, and so the gap, were made self-consistent with spin–orbit coupling, with no atom moved.", "The crystal has an inversion, which with time reversal keeps every level twofold, so no band's spins are split.", "The remaining notes are on the crystal's structure and ground state.", "The gap in r²SCAN is typically 20 to 30% too narrow, by our tests."], "structure": {"cell": {"a": 11.355, "b": 6.56, "c": 5.284}, "sites": [["Ca", "4a", 0, 0, 0], ["Y", "4c", 0.2221, 0.25, 0.497], ["Ga", "4c", 0.4031, 0.25, 0.9411], ["O", "4c", 0.0524, 0.25, 0.7068], ["O", "4c", 0.3994, 0.25, 0.2826], ["O", "8d", 0.17, 0.5323, 0.2712]], "relaxed_in": "r²SCAN", "starting_structure": "a calculated one from the Materials Cloud three-dimensional crystals database, as copied in the data set Massive Atomic Diversity"}, "values": {"r²SCAN_gap_without_the_coupling_eV": 4.3, "r²SCAN_gap_with_the_coupling_eV": 4.3, "valence_top_at": "Γ", "conduction_bottom_at": "Γ", "valence_spin_splitting_meV": 0, "valence_spin_splitting_coefficient_α_eV_Å": 0, "conduction_spin_splitting_meV": 0, "conduction_spin_splitting_coefficient_α_eV_Å": 0}, "ground_state": {"method": "r²SCAN", "program": "dft", "energy_above_hull_meV_per_atom": 0, "magnetic_order": "none"}, "notes_on_the_results": {"notes": ["Without the coupling, neither edge is a threefold level that lies clear of the other bands, so no split-off energy is given."]}, "run_times": {"this_property": ["r²SCAN+SOC single point with band energies (28 atoms, 24 k-points, with a search for the band edges): 10 min on 16 vCPUs (AMD EPYC)."]}}